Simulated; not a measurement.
{"step": "SiOC(CF3)(CHC(CF3)(O))* → hfac* + Si*", "abbreviations": {"hfac": "hexafluoroacetylacetonate, C5HO2F6"}, "face": "Rh(100)", "about": "Part of a network of reactions for the thermal atomic layer deposition of Rh on itself. The slab was cut from the crystal at rev-vdW-DF2's lattice (a = 3.811 Å), and is 7.6 Å thick, with its lowest 60% of atoms held. In rev-vdW-DF2 its surface energy is 14% above that of the lowest face that was tried, (111). In rev-vdW-DF2's tests of this slab with Cl, CO and an adatom, a finer k-mesh than the energies' moved an energy of adsorption by up to 0.01 eV (0.6%), a wider cell (where the site was the same) by 0.007 eV (0.4%), and more held layers by 0.02 eV (1.1%), where the percentages are of those energies' mean size.", "method": "Plane-wave PAW DFT in our DFT code. rev-vdW-DF2 made the structures and vibrations, from starts that learned potentials proposed, and r²SCAN+rVV10, optB88-vdW and RPBE are single points on those structures. optB88-vdW is close kin to rev-vdW-DF2, so their agreement shows little, and RPBE has no dispersion, so it binds large fragments too weakly. A star marks what is adsorbed. Each fragment is alone in its cell on a clean face, where a film that grows is crowded and rough. Energies are electronic, with no zero-point energy unless they say so. The slab is Rh125, with its lowest 75 atoms held, in a cell of 1.82 nm² by 25 Å, with a dipole correction. Its k-mesh is 2×2 shifted for structures and 3×3 shifted for energies, which are extrapolated from a Gaussian smearing of 0.2 eV. Each energy had a search for lower electronic states. rev-vdW-DF2's also tested for a magnet, and the other methods have spin only where it found one. Wavenumbers are with the slab held still, so by the reduced mass the stretch of a bond to one of its atoms is too low, by up to about half where that atom is much the lighter. Reactants and products are each at their lowest found, and apart, from runs that aren't among those timed here. Atoms count as bonded within 1.22 times the sum of their covalent radii plus 0.1 Å, and hollows of different stacking aren't told apart.", "search": "The learned potential PET-MAD began 18 scans and 40 guesses with the bonds half made, and refined the lowest, which it also tried at 24 other places. Another learned potential climbed from 32 copies of the lowest tops. DFT tried 4 of the lowest paths, and a lower one may exist. Moves between sites and conformers are taken to be faster than the step. One calculator jumped between all these structures, which is the likely cause of any warning on its trajectory's energy.", "known_errors": ["Against 15 barriers of small molecules on Ru, Rh, Ir and NiAl, derived from measurements (three are those of functionals that match molecular beams, one of them RPBE), the mean absolute error was 0.41 eV (46% of the mean size) in rev-vdW-DF2, 0.50 (55%) in r²SCAN+rVV10, 0.35 (39%) in optB88-vdW and 0.16 (18%) in RPBE. On average rev-vdW-DF2 put the 7 from the gas 0.56 eV (77%) too low, the 5 splittings on the surface 0.29 eV (31%) too low and the 3 recombinations 0.28 eV (22%) too high. In rev-vdW-DF2, 29 differences between them of over 0.2 eV (0.87 on average) were 58% off, and 86% had the right sign. So rev-vdW-DF2 missed our pass mark (0.2 eV and 25%, with differences under 50% off and 85% right in sign). RPBE met it. Trends between faces are barely tested. No measured case had a halogen, a precursor or a large ligand, or was on Mo or a silicide.", "A random 162 steps were searched again on PET-MAD alone, about three times as hard and from another seed. In rev-vdW-DF2 its top was over 0.1 eV lower (about 14% of a typical barrier) in 24, and that much higher in 11. Only 10 of the lower ones were converged saddles that lead to the products, and those were at most 0.5 eV lower.", "As a test of the program alone, VASP made r²SCAN+rVV10 single points on the same structures for 1099 steps of smaller fragments without spin. Its barriers differed from our DFT code's by a mean 0.004 eV (0.6% of their mean size), and by at most 0.03."], "outcome": "The top is a saddle that was converged on DFT's forces, with a negative curvature along its mode. DFT relaxations from its two sides gave the structures before and after it. Those could stop at 0.05 eV/Å, so either may be a shelf and no true minimum.", "top_above_the_reactants_eV": {"rev-vdW-DF2": 0.48, "r²SCAN+rVV10": 0.58, "optB88-vdW": 0.52, "RPBE": 0.71, "range": "0.23 eV, 40% of their mean size (0.10 eV without RPBE)"}, "reaction_energy_eV": {"rev-vdW-DF2": -0.38, "r²SCAN+rVV10": -0.44, "optB88-vdW": -0.29, "RPBE": -0.13, "range": "0.31 eV, 100% of their mean size (0.15 eV without RPBE)", "signs": "agree"}, "rates": {"about": "By transition-state theory, at kT/h over the highest in free energy of the top and the two sides, with no tunnelling, diffusion or count of equivalent paths. Where two fragments meet, a constant is per site, and is to be multiplied by both coverages. The adsorbate's atoms vibrate harmonically on a rigid slab, with imaginary modes and those under 50 cm⁻¹ raised to that, which understates the entropy of what is loosely bound.", "°C": [200, 300, 400], "forward": {"rev-vdW-DF2_zero_point_change_to_the_top_eV": -0.05, "rev-vdW-DF2_prefactor_over_the_top_at_300_°C_per_s": "7.3e+12", "log10_rate_constant_per_s": {"rev-vdW-DF2": [8.2, 9.1, 9.7], "r²SCAN+rVV10": [7.2, 8.2, 8.9], "optB88-vdW": [7.8, 8.7, 9.4], "RPBE": [5.8, 7.1, 8.0], "range": [2.4, 2.0, 1.7], "range_without_RPBE": [1.0, 0.9, 0.8]}}, "backward": {"rev-vdW-DF2_zero_point_change_to_the_top_eV": -0.02, "rev-vdW-DF2_prefactor_over_the_top_at_300_°C_per_s": "5.5e+12", "log10_rate_constant_per_s": {"rev-vdW-DF2": [3.8, 5.4, 6.5], "r²SCAN+rVV10": [2.0, 3.9, 5.2], "optB88-vdW": [4.2, 5.7, 6.8], "RPBE": [4.1, 5.6, 6.7], "range": [2.2, 1.8, 1.6], "range_without_RPBE": [2.2, 1.8, 1.6]}}}, "in_rev-vdW-DF2": {"apart": {"SiOC(CF3)(CHC(CF3)(O))*": "O to 2 Rh; C to 1 Rh; Si to 4 Rh", "hfac*": "O to 1 Rh (×2); C to 1 Rh (×2); C to 2 Rh", "Si*": "Si to 4 Rh"}, "along_the_path": {"before": {"eV_against_the_top_on_the_structures_mesh": -0.45, "parting_O6–Si7_Å": 1.72, "bonded": "O to 2 Rh; C to 1 Rh (×3); Si to 4 Rh"}, "top": {"eV_against_the_top_on_the_structures_mesh": 0.0, "parting_O6–Si7_Å": 2.29, "bonded": "O to 2 Rh; C to 1 Rh (×2); Si to 4 Rh"}, "after": {"eV_against_the_top_on_the_structures_mesh": -0.01, "parting_O6–Si7_Å": 2.66, "bonded": "O to 2 Rh; C to 1 Rh (×2); Si to 4 Rh"}}, "at_the_top": {"bonds_to_the_slab_Å": {"O1–Rh(s)": [2.07, 2.19], "C2–Rh(s)": [2.15], "C3–Rh(s)": [2.17], "Si7–Rh(s)": [2.34, 2.35, 2.38, 2.38]}, "own_bonds_Å": {"O1–C2": 1.4, "C2–C3": 1.5, "C3–C5": 1.44, "C5–O6": 1.26, "C5–C8": 1.55, "C8–F9": 1.35, "C8–F10": 1.35, "C8–F11": 1.36, "C2–C12": 1.55, "C12–F13": 1.35, "C12–F14": 1.35, "C12–F15": 1.36}, "bader_charge_e": -0.14, "bader_charges_e": {"O1": -0.93, "C2": 0.44, "C3": -0.1, "C5": 0.85, "O6": -1.11, "Si7": 0.93, "C8": 1.75, "F9": -0.64, "F10": -0.61, "F11": -0.64, "C12": 1.75, "F13": -0.64, "F14": -0.64, "F15": -0.62}, "work_function_eV": {"clean": 5.37, "with_it": 5.62}, "d_band_centre_of_the_bonded_atoms_when_clean_eV": -1.69, "largest_move_of_a_slab_atom_Å": 0.12, "wavenumbers_cm-1": "45i 34 44 46 60 70 90 114 130 175 202 229 245 258 268 289 298 369 395 408 432 455 496 508 533 558 602 663 670 699 752 804 869 968 1010 1064 1077 1088 1109 1115 1170 1194 1360 1439 2984", "structure_Å": "O1 0.00 0.00 1.60; C2 1.34 -0.31 1.88; C3 2.11 0.95 2.13; H4 1.46 1.76 2.50; C5 3.45 1.02 2.65; O6 4.32 0.10 2.70; Si7 6.19 0.16 1.38; C8 3.82 2.33 3.40; F9 5.12 2.65 3.24; F10 3.60 2.13 4.72; F11 3.08 3.40 3.02; C12 1.36 -1.35 3.03; F13 0.39 -2.28 2.89; F14 2.54 -2.01 3.11; F15 1.16 -0.73 4.22; Rh(s) -0.49 -1.27 0.05; Rh(s) -0.45 1.51 0.08; Rh(s) 2.17 -1.16 0.09; Rh(s) 2.28 1.53 0.06; Rh(s) 7.63 -1.24 0.08; Rh(s) 7.64 1.52 0.08; Rh(s) 4.88 -1.24 0.03; Rh(s) 4.92 1.54 -0.03"}}, "notes": ["Whatever has over nine atoms other than H is in a wider cell than the rest. Each energy is taken against its own cell's clean slab."], "run_times": ["a search for a fragment's poses with the learned potential PET-MAD (140 atoms): 1,085 s on 16 vCPUs (AMD EPYC).", "a search for a step's saddles with the learned potential PET-MAD (140 atoms): 2,022 s on 16 vCPUs (Intel Xeon).", "rev-vdW-DF2 search for a saddle and its ends in our DFT code, with the learned potential PET-MAD choosing the steps, 2 runs (140 atoms): 764 to 2,035 s each on 16 vCPUs (AMD EPYC, Intel Xeon).", "rev-vdW-DF2 relaxation of a slab in our DFT code (125 atoms): 209 s on 16 vCPUs (Intel Xeon).", "a run of our DFT code that needed more memory, 2 runs (125 to 140 atoms): 254 to 912 s each on 16 vCPUs (AMD EPYC, Intel Xeon).", "rev-vdW-DF2 single point on a slab in our DFT code, with a search for lower electronic states, 2 runs (125 to 140 atoms): 608 to 1,073 s each on 32 vCPUs (AMD EPYC, Intel Xeon).", "r²SCAN+rVV10 single point on a slab in our DFT code, with a search for lower electronic states, 2 runs (125 to 140 atoms): 561 to 1,435 s each on 16 vCPUs (Intel Xeon).", "optB88-vdW single point on a slab in our DFT code, with a search for lower electronic states, 2 runs (125 to 140 atoms): 151 to 278 s each on 16 vCPUs (AMD EPYC).", "RPBE single point on a slab in our DFT code, with a search for lower electronic states, 2 runs (125 to 140 atoms): 198 to 285 s each on 16 vCPUs (Intel Xeon).", "rev-vdW-DF2 single point on a slab in our DFT code, with a search for lower electronic states (125 atoms): 210 s on 16 vCPUs (Intel Xeon).", "searches for saddles and their ends with a learned potential, and not DFT (140 atoms): 31 s on one shared H100.", "rev-vdW-DF2 force constants of an adsorbate by finite differences in our DFT code, 3 runs (140 atoms): 1,232 to 2,539 s each on 16 vCPUs (AMD EPYC, Intel Xeon)."]}